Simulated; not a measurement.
{"formula": "KGeO(PO4)", "space_group": "Pna2_1", "property": "point defect", "of": {"defect": "interstitial H"}, "method": {"name": "DD-RSH-CAM supercell at one k-point, with the atoms held where r²SCAN left them after a search in PBEsol, and corrected for its size", "program": "VASP 6.6.1, with our DFT code for the band gap and the permittivities, and pydefect 0.10.1 for the correction"}, "notes": ["Charges from +1 to −1 were calculated, in a supercell of 128 atoms whose images lie 11.9 Å apart. There, at one mean-value k-point, away from Γ, VASP relaxed eleven defect structures with PBEsol, and then, with r²SCAN, the best at each charge that the defect held. A relaxation stops, often at its first step in the second functional, once it is predicted to gain under 4 meV more in the first or 8 meV in the second, and that gain is counted. One that runs out of steps may have up to 50 meV left. The size correction (after Kumagai and Oba) uses a static permittivity of 7.8 to 8.9 by axis.", "VASP then ran DD-RSH-CAM on four of the defect's structures and on the perfect cell, with the atoms held. Those are the states that were stable in r²SCAN or might become so, and the hybrid hasn't tested any other charge. The valence-band top is the perfect cell's highest level, moved by r²SCAN's step from its k-point to the true top, and the gap of 8.3 eV is DD-RSH-CAM's by our DFT code. DD-RSH-CAM's share of exact exchange falls from 100% at short range to 36% at long range, which is the inverse of the crystal's electronic permittivity, and is half way between at 0.3 Å.", "Only its likeliest places were calculated, so a lower one may have been missed. Only the nearest neighbours are listed, so longer bonds may be left out.", "In our tests on nine oxides of Zn, Cd or main-group metals, DD-RSH-CAM's gap was always wider than the measured one, by 0.7 eV on average. So this gap may be too wide, and levels may lie nearer one edge or both than is given.", "The remaining notes are on the crystal's structure and ground state.", "The gap in r²SCAN is typically 20 to 30% too narrow, by our tests."], "caution": "Some of these results are doubtful; see the notes after them.", "values": {"host_band_gap_eV": 8.26, "stable_charges": [1, -1], "transition_levels": [{"charges": "+1/-1", "above_valence_band_eV": 6.23, "below_conduction_band_eV": 2.02}]}, "structure": {"cell": {"a": 12.619, "b": 6.305, "c": 10.069}, "sites": [["K", "4a", 0.1087, 0.1889, 0], ["K", "4a", 0.1192, 0.779, 0.253], ["Ge", "4a", 0.1294, 0.498, 0.5641], ["Ge", "4a", 0.2489, 0.754, 0.8131], ["P", "4a", 0.0024, 0.6668, 0.8144], ["P", "4a", 0.1799, 0.0037, 0.5623], ["O", "4a", 0.0141, 0.4831, 0.4336], ["O", "4a", 0.0172, 0.5262, 0.6899], ["O", "4a", 0.0986, 0.812, 0.837], ["O", "4a", 0.0957, 0.1933, 0.2912], ["O", "4a", 0.1098, 0.1961, 0.5934], ["O", "4a", 0.109, 0.8115, 0.5323], ["O", "4a", 0.2235, 0.4668, 0.4302], ["O", "4a", 0.2298, 0.5465, 0.6881], ["O", "4a", 0.243, 0.46, 0.1773], ["O", "4a", 0.2456, 0.5413, 0.9432]], "relaxed_in": "r²SCAN", "starting_structure": "a measured one from the Crystallography Open Database"}, "ground_state": {"method": "r²SCAN", "program": "our DFT code", "energy_above_hull_meV_per_atom": 0, "magnetic_order": "none"}, "notes_on_the_results": {"notes": ["As the Fermi level rises through the gap, the defect's charge goes from +1 to −1. (+1/−1) lies 6.23 eV above the valence-band top and 2.02 eV below the conduction-band bottom. It takes more than one electron at once (negative U), and there the charge 0 lies 0.59 eV higher.", "Counting from the valence-band top, the study from r²SCAN's energies, in HSE06's gap of 5.6 eV, has (+1/0) at 4.21 eV; (0/−1) unsettled at 4.68 eV. That puts (+1/0) 1.43 eV below HSE06's conduction-band bottom. That study's energy at a charge of 0 isn't plain r²SCAN's, whose self-interaction tends to spread a carrier. The trapped electron's energy is taken from its orbital, as calculated in the same structure without that carrier. Not all of that study's levels are settled.", "At a charge of +1, it has 1 O at 0.99 Å. At a charge of −1, it has 1 Ge at 1.48 Å and 1 O at 1.70 Å, and one O atom has moved 1.1 Å away from it.", "At a charge of −1, DD-RSH-CAM leaves a force of 1.0 eV/Å, net of any in the perfect cell, on an atom, so that state might gain up to some tenths of an eV by relaxing. With self-interaction taken out, the study in r²SCAN traps an electron 1.43 eV from the conduction-band bottom, at a charge of 0. Methods can differ by half an eV or more on such a carrier, even on one structure."], "on_the_method": {"known_error": "This sort of defect wasn't checked systematically, but donors' levels deeper than 0.1 eV were 0.4 eV from measured ones on average, and anion vacancies' 0.2 eV."}}, "run_times": {"this_property": ["Our DFT code, r²SCAN DFPT permittivity and Born charges with their ground state (64 atoms, 12 k-points, further k-points of its own for the field's response): 83 s on 16 vCPUs (Intel Xeon).", "Our DFT code, RPA@r²SCAN dielectric matrix at one q-point with its ground state (64 atoms, 2 k-points, 3,342 empty bands, 100 eV screening cutoff): 8.4 min on 16 vCPUs (Intel Xeon).", "Our DFT code, DD-RSH-CAM single point (64 atoms, 12 k-points): 8.7 min on 32 vCPUs (Intel Xeon).", "Our DFT code, r²SCAN single point (64 atoms, 12 k-points): 59 s on 4 vCPUs (Intel Xeon).", "Our DFT code, HSE06 single point (64 atoms, 12 k-points): 2.4 min on 32 vCPUs (AMD EPYC).", "Our DFT code, r²SCAN single point with band energies (64 atoms, 45 k-points, bands at 4 k-points): 45 s on 16 vCPUs (Intel Xeon).", "Our DFT code, r²SCAN DFPT Γ-point phonons, permittivity and Born charges with their ground state (64 atoms, 12 k-points, further k-points of its own for the field's response): 5.9 min on 16 vCPUs (Intel Xeon).", "pydefect, finite-size charge corrections, 19 runs: 2 to 3 s each on 4 vCPUs, summing to 47 s.", "Its runs, timed or not, include those on the perfect crystal, and the semilocal search for the defect's structures."]}}